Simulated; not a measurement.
{"formula": "ZrWIr6", "space_group": "P-6m2", "property": "Mössbauer parameters", "of": {"nucleus": "193Ir"}, "method": {"name": "r²SCAN", "program": "dft", "known_error": "These runs use's own PAW data, which differ from the ground state's."}, "notes": ["Spin–orbit coupling is left out, which can move the gradients at and beside W and Ir. In our tests it moved some heavy elements' by next to nothing, and Bi's in Bi₂Se₃ by over half."], "values": {"sites": {"Ir1": {"isomer_shift_mm_per_s": 0.58, "quadrupole_splitting_mm_per_s": -1.76, "Vzz_1e21_V_per_m2": -10.9, "asymmetry": 0.53, "Vzz_axis": "along c"}, "Ir2": {"isomer_shift_mm_per_s": 0.48, "quadrupole_splitting_mm_per_s": -1.67, "Vzz_1e21_V_per_m2": -10.1, "asymmetry": 0.66, "Vzz_axis": "along c"}}, "mean_isomer_shift_mm_per_s": 0.53}, "structure": {"cell": {"a": 5.56, "c": 4.466}, "sites": [["Zr", "1a", 0, 0, 0], ["W", "1d", "1/3", "2/3", 0.5], ["Ir", "3j", 0.5001, 0.4999, 0], ["Ir", "3k", 0.8269, 0.1731, 0.5]], "relaxed_in": "r²SCAN", "starting_structure": "a guess, made by putting other elements into another crystal's structure, and relaxing or resizing it with learned potentials"}, "ground_state": {"method": "r²SCAN", "program": "dft", "energy_above_hull_meV_per_atom": 0, "magnetic_order": "none"}, "notes_on_the_results": {"notes": ["The parameters are for atoms at rest. Velocities are for the γ ray of 73 keV. The splitting has the sign of eQVzz, for the ground level's tabulated quadrupole moment Q of +751 mb (Stone, IAEA, INDC(NDS)-0833, 2021). A site's number counts its element's sites in the structure's order.", "By Löwdin's projections in the DFT code, Ir1's d orbitals hold 7.89 electrons, and dxy + dx²−y² − (dxz + dyz)/2 − dz² is +0.07, with z along the axis of Vzz; Ir2's d orbitals hold 7.89 electrons, and dxy + dx²−y² − (dxz + dyz)/2 − dz² is −0.06, with z along the axis of Vzz. These counts move charge from anions to cations, so they compare only between sites with like neighbours, and to about 0.03 electron. A positive imbalance makes Vzz more positive, but uneven p orbitals, which aren't counted, often outweigh it.", "The isomer shift is against Ir metal, from the density at the nucleus by a straight line that is fitted to the measured shifts of 7 sites. So few sites make the known error itself unsure, and five of them are complex ions, which we calculated in salts of our own choice."]}, "run_times": {"this_property": ["r²SCAN single point with electric field gradients (8 atoms, 4,050 k-points): 57 s on 4 vCPUs (Intel Xeon).", "r²SCAN single point with electric field gradients on a coarser k-mesh as a check (8 atoms, 2,016 k-points): 70 s on 4 vCPUs (Intel Xeon).", "r²SCAN single point (8 atoms, 891 k-points): 28 s on 4 vCPUs (AMD EPYC).", "Together these used 10 vCPU-minutes."]}}